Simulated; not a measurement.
{"formula": "CsCuI2Cl6", "space_group": "P-1", "property": "band gap", "method": {"name": "HSE06, without phonons or spin–orbit coupling", "program": "dft", "known_error": "In our tests HSE06 and r²SCAN disagreed on which magnets are half-metals, as on Co₂MnSi and Co₂FeSi, and we have no test of one spin's gap against measurement."}, "notes": ["HSE06 exaggerates a metal's splitting of the spins, and can make a half-metal of one that really has no such gap, or no moments.", "The calculation keeps the crystal's symmetry, so it could miss a gap that needs orbitals or charges to order, or atoms to pair.", "The remaining notes are on the crystal's structure and ground state.", "Without a U, r²SCAN+rVV10 can turn an insulating oxide or halide with moments into a metal.", "r²SCAN+rVV10 can give a metal moments that are too large, or that the real one lacks, and can choose the wrong order."], "caution": "The crystal's structure or ground state is in some doubt; see the notes after the results.", "structure": {"cell": {"a": 5.495, "b": 8.476, "c": 7.033, "alpha": 106.55, "beta": 91.07, "gamma": 101.63}, "sites": [["Cs", "1a", 0, 0, 0], ["Cu", "1e", 0.5, 0.5, 0], ["I", "2i", -0.0336, 0.694, 0.3707], ["Cl", "2i", 0.3149, 0.1264, 0.479], ["Cl", "2i", 0.2363, 0.4658, 0.2333], ["Cl", "2i", 0.4173, 0.7426, 0.0055]], "relaxed_in": "r²SCAN+rVV10", "starting_structure": "a calculated one from the Alexandria database"}, "values": {"band_gap_eV": 0.0, "gap_of_one_spin_eV": 2.33, "sizes_of_the_largest_moments_within_atomic_spheres_μB": {"Cu": 0.52, "I": 0.12}}, "ground_state": {"method": "r²SCAN+rVV10", "program": "dft", "energy_above_hull_meV_per_atom": 76, "band_gap_eV": 0.0, "band_gap_with_spin_orbit_eV": 0.0, "magnetic_order": "ferrimagnetic", "kind_of_order_is_decided_in_this_method": false}, "notes_on_the_results": {"notes": ["It is a half-metal in HSE06: the spin of the negative moments has a gap of 2.33 eV, with the Fermi level about 0.4 eV above the gap's lower edge.", "In r²SCAN+rVV10 it isn't a half-metal.", "The remaining notes are on the crystal's structure and ground state.", "The crystal's relaxation moved far from the starting structure.", "The magnetic order is undecided, since the lowest states are too close to rank with confidence."]}, "run_times": {"this_property": ["HSE06 single point with band energies (10 atoms, 54 k-points, bands at 11 k-points, spin-polarised): 29 s on 32 vCPUs (AMD EPYC).", "PBEsol+U single point (10 atoms, 12 k-points, spin-polarised): 4 s on 4 vCPUs (AMD EPYC).", "HSE06 single point (10 atoms, 54 k-points, spin-polarised): 22 s on 32 vCPUs (AMD EPYC).", "Together these used 27 vCPU-minutes."]}}